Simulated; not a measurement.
{"film": "TiSi2", "face": "C49-TiSi₂(021)", "precursor": "Ti(C6H6)2", "co_reactants": ["SiH4"], "abbreviations": {"C6H6": "benzene, C6H6"}, "about": "A calculated cycle of thermal atomic layer deposition (ALD), in growth on one face of the film itself, so it says nothing of nucleation on another material. Its values are calculated, and use a measurement only where they say so. The precursor and the process may never have been tried, and volatility wasn't calculated. * marks an adsorbed species, (g) a gas and (s) a solid. Formulas show which atoms are joined, and no multiple bonds.", "caveat": "In rev-vdW-DF2's tests of this slab with Cl, CO and an adatom, a finer k-mesh than the energies' moved an energy of adsorption by up to 0.010 eV (0.7%), a wider cell (where the site was the same) by 0.01 eV (0.8%), and more held layers by 0.04 eV (3.3%), where the percentages are of those energies' mean size. By rev-vdW-DF2's static energies this ending would take up more Si even at the film's Si-poor limit, so a lone fragment here binds to a face that would probably be partly covered. The solid TiSi2 of a cycle's reactions is the usual form, against which this one's static energy is -0.015 eV an atom in rev-vdW-DF2. The film is taken to be this form of the crystal, though it may grow in another, or be amorphous.", "series": ["Thermal ALD on C49-TiSi₂(021) with SiH4, in which the metal's precursor changes", "Thermal ALD on C49-TiSi₂(021) from Ti(C6H6)2, in which the co-reactant changes", "Thermal ALD from Ti(C6H6)2 and SiH4, in which the film or its face changes"], "conditions": "Ti(C6H6)2 at 10 Pa for 2 s, then SiH4 at 100 Pa for 10 s, each followed by 5 s in vacuum.", "method": {"slab": "The slab was cut from the crystal at rev-vdW-DF2's lattice (a = 3.537, b = 13.585, c = 3.572 Å), and is 8.6 Å thick, with its lowest 56% of atoms held and Si outermost. In rev-vdW-DF2 it had the lowest surface energy, by only 0.1%, of 34 endings of 9 low-index faces that aren't polar, each in its smallest cell, at chemical potentials midway between those of the film's equilibria with its two neighbouring solids.", "dft": "Plane-wave PAW DFT in our DFT code. Each adsorbed fragment and each step was calculated alone on a slab about 11 to 14 Å wide. Learned potentials proposed poses and paths, and rev-vdW-DF2 gave the structures and the adsorbates' harmonic vibrations. r²SCAN+rVV10, optB88-vdW and RPBE are single points on those. optB88-vdW is close kin to rev-vdW-DF2, so their agreement shows little. RPBE has no dispersion, and can leave a molecule unbound on those structures, which acts as a false barrier to its landing, so its kinetics means little for bulky precursors.", "network": "The steps were listed by rule: the loss of each ligand, the scissions of small fragments, chosen transfers of H and of ligands, and the ways to volatile products. A step outside that list may be faster. A metal complex or silane that any of our cycles doses is taken only in the pose in which it lands, even where a step makes it on the face. Some have a form that is lower by 0.2 to about 2 eV, so such a step can be far too slow. A larger ligand breaks down only by the one or two routes that a rough search with the learned potential PET-MAD found easiest, and takes H in one order. That choice matters: for one Ru precursor, adding other cycles' carbon fragments cut the growth 7 to 600 times, and the precursor's own deposition thousands of times.", "rates": "Harmonic transition-state theory, on the adsorbates' own modes less a saddle's lowest, with those under 50 cm⁻¹ raised to that, and ideal gases with their full entropy. There's no tunnelling, and equivalent paths count once. Diffusion and a molecule's landing in its adsorbed state are assumed to have no barrier. An atom joins or leaves a solid, with no barrier, as a bare adatom. On a flat face a lone one usually lies well above the solid, so the last ligand may leave more easily at a real step or island. A metal atom can also do so with one of the face's O, as at a kink, and in a further run with one halogen. Either can give etching, which may or may not be real. Where DFT's layers of a compound film's own elements, or of Al or Zn, gather into islands, atoms also pass straight between those and the solids, which can speed etching as well as growth, though a step's values are a lone adatom's. Other atoms first have to leave theirs.", "simulation": "Our own mean-field rate equations, with 15 sites a nm² and nothing fitted to measurements, ran from the clean face for up to 100 cycles. Residues can go on building up for thousands, so even a growth that isn't marked as still changing may later fall, or stop. By-products never return, one with a metal, Si or B but no C or H leaves no faster than its vapour pressure in that functional allows (where it isn't also a reactant, and the calculated solids and 100 Pa of O2 can make it up; RPBE's is often many powers of ten above the others', and can give false etching), and the face keeps its structure. In a cycle, residues stay on top and block the face, and a solid that their chemical potentials favour is only noted. The precursor was also run by itself, on the steps that all its cycles on this face share, and once more with its metal's carbides, nitrides, oxides and phosphides free to grow and one atomic layer of the film within reach. Any carbon of its own can also become graphite, with no barrier, in a third such run, and in no other. In those three its own O, and its N except on a nitride, are crowded as its other fragments are. No other solid has a surface of its own, so the model can miss the growth of an oxide that ends a real window. The cycles ended sooner only where they repeated exactly, or were very slow to integrate. Any others are marked as still changing if their deposit varied by over 5% plus 0.005 atoms a nm² in the last 30, unless they swing. A swing's mean can depend on the time steps. The metal and each calculated compound of the film's two elements can grow, with no barrier to nucleation or to mixing, though a bare metal atom reaches a compound only through its pure solid, and one atomic layer of the earlier film can react in each cycle, or in the whole of a reactant's run by itself. Many windows rest on that depth. Si or B that nothing takes up stays adsorbed, so its dose limits itself by assumption. Bare foreign adatoms that are under 1e-20 a site name no solid, unless the face also holds islands of them, or bare carbon chains.", "crowding": "A fragment's binding weakens as in DFT's layers of it, or of one with the same two or more atoms other than H, and steeply beyond the densest, which a small cell can make too sharp for a large ligand. Any other, and NH3, is raised by the layer's spreading pressure times its van der Waals footprint, and if it's volatile by at most its binding. Any attraction in DFT's layers is left out, unless single atoms gather into islands. A gas with a calculated vapour pressure counts as volatile above 1e-4 Pa, a sharp switch that can itself start or stop the growth. Only this cycle's own layers lend their curves, so another cycle on this face may crowd the same fragment differently. A molecule that may lie on top of the layer takes almost no room, so one that evaporates slowly can pile up past a layer. A metal complex's saddle is raised as its reactants are, and any other by the mean of its two sides. There are no hydrogen bonds between unlike species, so NH3 and H2O are hindered too much. In 5678 of our rev-vdW-DF2 calculations of a fragment or a saddle in a layer of another, made after this rule was chosen, the mean rise was 0.52 eV, and 0.80 eV by this rule, whose mean error was 0.50 eV (77% of the rises' mean size). 40% of those layers were of O, CO, Cl or F, and 75% on pure metals. A full layer can jam, since a step's products need their whole size in it, which can give a false lack of growth. Growth can be very sensitive to those sizes: making one residue 7% smaller cut one cycle's a hundredfold, and giving fragments that differ only in H their own sizes, in place of one, moved some onsets by over 200 K, in several functionals alike. The model also assumes that H crowds only H, that bare metal atoms crowd only each other, that a co-reactant's own O, N, halogen, Si, B, Al or Zn species crowd only each other (but for O beside a halide or oxide precursor), and that all the rest crowd each other. In DFT's layers those groups do crowd each other. The assumption stands in for a real layer's defects and for reactions on top of it, so the groups' amounts can add up to more than a real face holds. One further run has a single group. Where a layer was calculated in two cells, and its lone fragment binds more strongly in the wider one than in the narrower, that gain is left out, as is any smaller repulsion."}, "checks_against_measurements": ["This model missed our pass mark against published processes (70% of each outcome right, and temperatures within 50 K, better than guessing their median and 75% in order). So did an earlier version, whose cases guided its changes. It ran at its own doses, on flat faces, and is fitted to no case, but wasn't built blind to any. Growth counted, self-limited or not, at any temperature that the paper tried, unless one foreign solid stayed favoured. The figures are rev-vdW-DF2's. Its new cases are too few for a pass. Of 6 processes that grew the metal, it grew it in 3, but all of those are just old cases with one more dose. In 6 that grew an oxide or a nitride, it grew no metal, but nothing else either. For 7 precursors, its temperatures of decomposition were a mean 219 K from the published ones (42% of the absolute temperature; +162 K with its sign), or 120 K (23%; +40 K) if their carbon can become graphite, against 85 K for guessing their median. Many of the published ones are only upper bounds, and one is disputed. On the old cases, which are no test of the changes, it grew the metal in 19 of the 24 that did (RPBE in 4, and rev-vdW-DF2 in 2 if every adsorbate crowds every other), and wrongly in 3 of the 11 that didn't. It was off by 78 K (16%; +58 K) in 18 lowest reported temperatures of growth, against 47 K for guessing, and by 267 K (50%; +255 K) in 8 of decomposition, or 126 K (24%; +37 K) with graphite, against 86 K. Temperatures outside 50 to 650 °C count as those ends, and without graphite 9 of the 15 precursors didn't decompose below 650 °C. Most of the processes that grew the metal burn the ligands of Ru, Rh or Ir, and none confirms the model's growth from a chloride, or of a silicide or an aluminide.", "The model also missed our pass mark on published processes for Co, Cu, Ni, Pt, W and four nitrides, with no silicide or aluminide among them. They were listed beforehand, but the model was then changed after runs on closely related cycles, and a few weren't calculated. In rev-vdW-DF2 it grew the metal in 13 of 15 that did (7 if every adsorbate crowds every other, and 4 in RPBE), though two of those were only a Cu precursor's own decomposition. The count stayed at 13 until more of nitrogen's steps were added, which made it 14, but that came after these results had been seen, so the gain is no test. It grew the metal in just 2 of 12 more that had been set aside as poorer tests. It grew a conducting nitride in 2 of 10 that did, and only from 450 °C. Of 28 that gave an oxide, another nitride or nothing, it wrongly grew the conductor in 11 (4 with that crowding), and nothing in 14. With O₂ or O₃ as the only co-reactant, all 12 processes of Co, Cu, Ni and W really gave oxides, but it gave the metal in 7. It was off by a mean 122 K (23% of the absolute temperature; +89 K with its sign) in 11 lowest reported temperatures of growth, most of all on the nitrides, against 79 K for guessing their median. In 11 temperatures of decomposition, many only bounds and none on Cu or Ni, it was off by 264 K (51%; +264 K), or 135 K (26%; +84 K) with graphite, against 66 K. Those figures count as 650 °C the 2 that didn't grow below that, and the 7 that didn't decompose (1 with graphite).", "Against the tabulated enthalpies of 26 whole reactions of 12 precursors (halides, carbonyls and RuO₄), for each molecule of precursor, the mean absolute error was 1.57 eV (47% of the mean size) in rev-vdW-DF2, 1.59 (47%) in r²SCAN+rVV10, 1.94 (57%) in optB88-vdW and 1.76 (52%) in RPBE. Every one was too far uphill in every method, so the methods' spread doesn't show this error. VASP repeated three of them in all but RPBE, and was a further 0.05 to 0.36 eV uphill (2% to 13% of the error). In rev-vdW-DF2, 93 differences between them of over 0.3 eV (5.1 on average) were 15% off, and 95% had the right sign. So rev-vdW-DF2 missed our pass mark (0.5 eV and 15%). For 3 that burn two precursors' ligands, the mean absolute error was 5.53 eV (8.9% of the mean size) in rev-vdW-DF2, 4.46 (7.1%) in r²SCAN+rVV10, 5.67 (9.1%) in optB88-vdW and 4.88 (7.8%) in RPBE. So rev-vdW-DF2 missed our pass mark (the same).", "Against 15 barriers of small molecules on Ru, Rh, Ir and NiAl, derived from measurements (three are those of functionals that match molecular beams, one of them RPBE), the mean absolute error was 0.41 eV (46% of the mean size) in rev-vdW-DF2, 0.50 (55%) in r²SCAN+rVV10, 0.35 (39%) in optB88-vdW and 0.16 (18%) in RPBE. On average rev-vdW-DF2 put the 7 from the gas 0.56 eV (77%) too low, the 5 splittings on the surface 0.29 eV (31%) too low and the 3 recombinations 0.28 eV (22%) too high. In rev-vdW-DF2, 29 differences between them of over 0.2 eV (0.87 on average) were 58% off, and 86% had the right sign. So rev-vdW-DF2 missed our pass mark (0.2 eV and 25%, with differences under 50% off and 85% right in sign). RPBE met it. Trends between faces are barely tested. No measured case had a halogen, a precursor or a large ligand, or was on Mo or a silicide.", "Against 9 binding energies of H, O and small molecules on Ru, Rh and Ir, derived from measurements, the mean absolute error was 0.33 eV (29% of the mean size) in rev-vdW-DF2, 0.49 (43%) in r²SCAN+rVV10, 0.33 (29%) in optB88-vdW and 0.29 (25%) in RPBE. In rev-vdW-DF2, all of them were too strong. RPBE's error is mostly that of NH₃ and two alkanes, which it binds too weakly or not at all. In rev-vdW-DF2, 7 differences between them of over 0.2 eV (0.61 on average) were 25% off, and 100% had the right sign. So rev-vdW-DF2 missed our pass mark (0.2 eV and 25%, with differences under 50% off and 85% right in sign). Trends between faces are barely tested. No measured case had a halogen, a precursor or a large ligand, or was on Mo or a compound."], "this_network": {"fragments": 56, "steps": {"with a saddle": 65, "with an estimated top": 2}, "layers": 11}, "how_steps_are_given": "Each functional's list is the reaction energy and the barrier (electronic, in eV), and log10 of the rate constant per second at 200, 300 and 400 °C. All are for the bare face, and count from reactants that lie apart, so crowding changes them. A rate is the constant times each reactant's coverage, and a landing's is for one site at its dose's pressure. The bonds and the prefactor are rev-vdW-DF2's, and the prefactor goes with the electronic barrier at 300 °C. The lists of fastest steps rank only scissions, chosen transfers and desorption, and not additions or most other reverse steps, which may be faster.", "cycle": {"simulation": "rev-vdW-DF2's at 550 °C", "outcome": "self-limited growth, with solid C favoured", "its last cycle's balance for each Ti atom, to two figures, without traces but with side reactions, which an endless supply of gas can make huge": "Ti(C6H6)2(g) + 2 SiH4(g) → TiSi2(s) + 1.1 C6H6(g) + 2.9 C2H2(g) + 4 H2(g)", "route": "One closed route along that cycle's net flows, for one unit of TiSi2. Others run beside it, so its net reaction needn't be the balance.", "net": {"reaction": "Ti(C6H6)2(g) + 2 SiH4(g) → TiSi2(s) + C6H6(g) + 3 C2H2(g) + 4 H2(g)", "electronic energy, and free energy at 200, 300 and 400 °C with each gas at 1 bar, in eV": {"rev-vdW-DF2": [5.19, 1.5, 0.8, 0.1], "r²SCAN+rVV10": [5.65, 1.96, 1.26, 0.56], "optB88-vdW": [5.36, 1.67, 0.98, 0.27], "RPBE": [4.6, 0.91, 0.21, -0.49]}, "agreement": "The functionals agree on the sign at 300 °C, where they differ by up to 1.05 eV, or 129% of its mean size.", "by_other_methods": {"about": "Enthalpy at 298 K, partly from measurement. The gases and the solid's free atoms are in each method, in Gaussians, with rev-vdW-DF2's vibrations. The atoms condense by their elements' measured enthalpies of sublimation (CRC Handbook, 2000), and a compound forms from its elements in rev-vdW-DF2. It has no spin–orbit coupling, whose lowering of a heavy atom would put deposition further downhill. No rate or simulation uses it. Against the tabulated enthalpies of 12 reductions of gaseous halides and oxides by H₂, the mean absolute error was 0.46 eV (20% of the mean size) in ωB97M-V, 0.55 (23%) in ωB97M(2) and 0.35 (15%) in CCSD(T). So ωB97M-V missed our pass mark (0.5 eV and 15%). On the 26 reactions by which the slabs' methods were checked, the mean absolute error was 0.72 eV (21% of the mean size) in ωB97M-V, 0.85 (25%) in ωB97M(2) and 0.32 (9.4%) in CCSD(T). On the 3 that burn ligands, the mean absolute error was 1.68 eV (2.7% of the mean size) in ωB97M-V, 1.68 (2.7%) in ωB97M(2) and 0.32 (2.1%) in CCSD(T) (on the 1 that gave a value). No scored case had Rh or Ir.", "enthalpy_at_25_°C_eV": {"CCSD(T)": 4.2, "ωB97M-V": 3.7, "ωB97M(2)": 4.35}}}, "doses": [{"dose": "Ti(C6H6)2", "sum": "Ti(C6H6)2(g) + 1/2 C2* + 2 Si* → TiSi2(s) + C6H6(g) + 2 C2H2(g) + CHCC* + 1/2 H2(g)", "steps": [{"step": "Ti(C6H6)2(g) → Ti(C6H6)2*", "rev-vdW-DF2": [-0.89, 0.0, 3.8, 3.7, 3.7], "r²SCAN+rVV10": [-0.98, 0.0, 3.8, 3.7, 3.7], "optB88-vdW": [-1.01, 0.0, 3.8, 3.7, 3.7], "RPBE": [0.12, 0.12, -2.5, -1.9, -1.5]}, {"step": "Ti(C6H6)2* → Ti(C6H6)* + C6H6*", "note": "Its top isn't a converged saddle, but is held where a learned potential's was.", "rev-vdW-DF2": [-2.13, 0.21, 10.3, 10.7, 10.9], "r²SCAN+rVV10": [-2.24, 0.14, 11.1, 11.3, 11.5], "optB88-vdW": [-2.12, 0.21, 10.3, 10.7, 11.0], "RPBE": [-1.99, 0.31, 9.2, 9.8, 10.2], "log10_prefactor": 12.5}, {"step": "Ti(C6H6)* → Ti(cyclo[CCHCHCHCHCH])* + H*", "rev-vdW-DF2": [0.39, 2.0, -6.8, -3.5, -1.1], "r²SCAN+rVV10": [0.36, 2.1, -7.9, -4.3, -1.8], "optB88-vdW": [0.42, 2.09, -7.8, -4.2, -1.7], "RPBE": [0.51, 2.14, -8.3, -4.7, -2.1], "bonds_at_the_saddle": "C–H 1.62 Å", "log10_prefactor": 14.1}, {"step": "Ti(cyclo[CCHCHCHCHCH])* → Ti* + cyclo[CCHCHCHCHCH]*", "rev-vdW-DF2": [0.94, -8.2, -4.5, -1.8], "r²SCAN+rVV10": [0.95, 2.14, -9.3, -5.4, -2.6], "optB88-vdW": [0.86, 1.95, -7.3, -3.7, -1.2], "RPBE": [0.76, 2.07, -8.5, -4.7, -2.0], "bonds_at_the_saddle": "Ti–C 2.40 Å", "log10_prefactor": 13.5}, {"step": "C6H6* → C6H6(g)", "rev-vdW-DF2": [0.49, 0.49, 10.6, 11.3, 11.8], "r²SCAN+rVV10": [0.51, 0.51, 10.4, 11.1, 11.6], "optB88-vdW": [0.58, 0.58, 9.6, 10.5, 11.1], "RPBE": [-0.18, 0.0, 13.0, 13.1, 13.1], "log10_prefactor": 15.6}, {"step": "cyclo[CCHCHCHCHCH]* → CHCHCHCHCHC*", "rev-vdW-DF2": [0.36, 1.13, 1.0, 2.9, 4.2], "r²SCAN+rVV10": [0.25, 1.21, 0.2, 2.2, 3.7], "optB88-vdW": [0.48, 1.26, -0.4, 1.8, 3.3], "RPBE": [0.85, 1.67, -4.7, -1.8, 0.2], "bonds_at_the_saddle": "C–C 2.15 Å", "log10_prefactor": 12.8}, {"step": "CHCHCHCHCHC* → CHCHCCHCHC* + H*", "rev-vdW-DF2": [-0.63, 0.7, 7.0, 8.1, 8.9], "r²SCAN+rVV10": [-0.63, 0.85, 5.5, 6.8, 7.8], "optB88-vdW": [-0.6, 0.71, 7.0, 8.1, 8.9], "RPBE": [-0.31, 0.79, 6.1, 7.4, 8.3], "bonds_at_the_saddle": "C–H 1.57 Å", "log10_prefactor": 14.3}, {"step": "CHCHCCHCHC* → CCHCHCCHC* + H*", "rev-vdW-DF2": [0.5, 0.89, 5.7, 7.1, 8.2], "r²SCAN+rVV10": [0.45, 0.9, 5.6, 7.1, 8.1], "optB88-vdW": [0.47, 0.9, 5.6, 7.0, 8.1], "RPBE": [0.35, 0.75, 7.2, 8.4, 9.2], "bonds_at_the_saddle": "C–H 1.59 Å", "log10_prefactor": 15.0}, {"step": "CCHCHCCHC* → CCHCHC* + CHC*", "rev-vdW-DF2": [0.37, 1.13, 1.1, 3.1, 4.5], "r²SCAN+rVV10": [0.36, 1.37, -1.5, 1.0, 2.7], "optB88-vdW": [0.41, 1.26, -0.3, 1.9, 3.5], "RPBE": [0.43, 1.43, -2.1, 0.4, 2.2], "bonds_at_the_saddle": "C–C 2.11 Å", "log10_prefactor": 13.0}, {"step": "CCHCHC* → CHCHC* + C*", "rev-vdW-DF2": [-0.46, 1.37, -1.1, 1.4, 3.2], "r²SCAN+rVV10": [-0.46, 1.48, -2.2, 0.5, 2.4], "optB88-vdW": [-0.51, 1.33, -0.6, 1.8, 3.5], "RPBE": [-0.29, 1.39, -1.3, 1.2, 3.0], "bonds_at_the_saddle": "C–C 2.14 Å", "log10_prefactor": 13.5}, {"step": "CHCHC* → CHCC* + H*", "rev-vdW-DF2": [0.44, 1.53, -1.4, 1.2, 3.0], "r²SCAN+rVV10": [0.39, 1.6, -2.2, 0.5, 2.4], "optB88-vdW": [0.44, 1.59, -2.0, 0.7, 2.6], "RPBE": [0.52, 1.63, -2.5, 0.3, 2.2], "bonds_at_the_saddle": "C–H 1.34 Å", "log10_prefactor": 14.6}, {"step": "2 C* → C2*", "times": "1/2", "rev-vdW-DF2": [0.84, 1.72, -5.1, -1.9, 0.3], "r²SCAN+rVV10": [0.97, 1.95, -7.5, -3.9, -1.4], "optB88-vdW": [0.97, 1.79, -5.8, -2.5, -0.2], "RPBE": [0.67, 1.69, -4.8, -1.6, 0.5], "bonds_at_the_saddle": "C–C 1.94 Å", "log10_prefactor": 13.2}, {"step": "C2* + H* → CHC*", "rev-vdW-DF2": [-0.37, 0.89, 4.1, 5.8, 6.9], "r²SCAN+rVV10": [-0.26, 1.03, 2.7, 4.5, 5.9], "optB88-vdW": [-0.4, 0.88, 4.2, 5.8, 6.9], "RPBE": [-0.35, 0.99, 3.0, 4.9, 6.1], "bonds_at_the_saddle": "C–H 1.50 Å", "log10_prefactor": 13.6}, {"step": "CHC* + H* → C2H2*", "times": "2", "rev-vdW-DF2": [-0.1, 0.41, 8.8, 9.5, 10.0], "r²SCAN+rVV10": [-0.15, 0.45, 8.3, 9.1, 9.7], "optB88-vdW": [-0.12, 0.44, 8.4, 9.2, 9.7], "RPBE": [-0.25, 0.41, 8.7, 9.5, 10.0], "bonds_at_the_saddle": "C–H 1.56 Å", "log10_prefactor": 13.1}, {"step": "C2H2* → C2H2(g)", "times": "2", "rev-vdW-DF2": [2.42, 2.42, -7.8, -3.4, -0.4], "r²SCAN+rVV10": [2.62, 2.62, -9.9, -5.2, -1.9], "optB88-vdW": [2.34, 2.34, -6.9, -2.7, 0.2], "RPBE": [1.76, 1.76, -0.8, 2.3, 4.5], "log10_prefactor": 17.8}, {"step": "2 H* → H2*", "times": "1/2", "note": "Its top is the highest of several saddles.", "rev-vdW-DF2": [0.77, 0.95, 3.6, 5.5, 6.8], "r²SCAN+rVV10": [0.99, 1.16, 1.5, 3.7, 5.3], "optB88-vdW": [0.72, 0.92, 4.0, 5.9, 7.1], "RPBE": [0.57, 0.84, 4.9, 6.5, 7.7], "bonds_at_the_saddle": "H–H 0.77 Å", "log10_prefactor": 13.9}, {"step": "H2* → H2(g)", "times": "1/2", "rev-vdW-DF2": [0.05, 0.05, 11.1, 11.0, 11.0], "r²SCAN+rVV10": [0.04, 0.04, 11.2, 11.1, 11.0], "optB88-vdW": [0.06, 0.06, 11.0, 10.9, 10.9], "RPBE": [-0.01, 0.0, 11.7, 11.5, 11.4], "log10_prefactor": 11.5}, {"step": "Ti* → Ti(s)", "reaction_energy_eV": {"rev-vdW-DF2": 0.47, "r²SCAN+rVV10": 0.6, "optB88-vdW": 0.43, "RPBE": 0.49}}, {"step": "1/2 Ti(s) + Si* → 1/2 TiSi2(s)", "times": "2", "reaction_energy_eV": {"rev-vdW-DF2": -0.81, "r²SCAN+rVV10": -0.82, "optB88-vdW": -0.71, "RPBE": -0.78}}]}, {"dose": "SiH4", "sum": "CHCC* + 2 SiH4(g) → C2H2(g) + 7/2 H2(g) + 1/2 C2* + 2 Si*", "steps": [{"step": "CHCC* → C2* + CH*", "rev-vdW-DF2": [0.15, 1.49, -2.3, 0.4, 2.2], "r²SCAN+rVV10": [0.05, 1.68, -4.3, -1.3, 0.8], "optB88-vdW": [0.21, 1.51, -2.5, 0.2, 2.1], "RPBE": [0.09, 1.6, -3.4, -0.6, 1.4], "bonds_at_the_saddle": "C–C 2.12 Å", "log10_prefactor": 13.5}, {"step": "SiH4(g) → SiH4*", "times": "2", "rev-vdW-DF2": [-0.22, 0.0, 5.0, 4.8, 4.7], "r²SCAN+rVV10": [-0.21, 0.0, 4.9, 4.8, 4.7], "optB88-vdW": [-0.21, 0.0, 4.9, 4.7, 4.6], "RPBE": [0.32, 0.32, -0.7, 0.1, 0.7]}, {"step": "C2* → 2 C*", "times": "1/2", "rev-vdW-DF2": [-0.84, 0.88, 4.4, 6.0, 7.1], "r²SCAN+rVV10": [-0.97, 0.98, 3.3, 5.1, 6.4], "optB88-vdW": [-0.97, 0.83, 4.9, 6.4, 7.5], "RPBE": [-0.67, 1.02, 2.9, 4.7, 6.0], "bonds_at_the_saddle": "C–C 1.94 Å", "log10_prefactor": 13.7}, {"step": "SiH4* → SiH3* + H*", "times": "2", "rev-vdW-DF2": [-1.15, 0.08, 12.1, 12.1, 12.1], "r²SCAN+rVV10": [-1.35, 0.06, 12.3, 12.3, 12.3], "optB88-vdW": [-1.08, 0.15, 11.4, 11.5, 11.6], "RPBE": [-1.04, 0.13, 11.5, 11.7, 11.8], "bonds_at_the_saddle": "Si–H 1.80 Å", "log10_prefactor": 12.8}, {"step": "SiH3* → SiH2* + H*", "times": "2", "rev-vdW-DF2": [-0.03, 0.55, 7.9, 8.8, 9.4], "r²SCAN+rVV10": [-0.17, 0.63, 7.0, 8.1, 8.9], "optB88-vdW": [0.05, 0.58, 7.6, 8.6, 9.2], "RPBE": [0.04, 0.59, 7.4, 8.4, 9.1], "bonds_at_the_saddle": "Si–H 2.31 Å", "log10_prefactor": 13.6}, {"step": "SiH2* → SiH* + H*", "times": "2", "rev-vdW-DF2": [-0.49, 0.2, 11.7, 12.0, 12.3], "r²SCAN+rVV10": [-0.51, 0.33, 10.4, 10.9, 11.3], "optB88-vdW": [-0.42, 0.29, 10.8, 11.3, 11.6], "RPBE": [-0.53, 0.17, 12.0, 12.3, 12.5], "bonds_at_the_saddle": "Si–H 2.15 Å", "log10_prefactor": 13.8}, {"step": "SiH* → Si* + H*", "times": "2", "rev-vdW-DF2": [0.02, 0.42, 8.8, 9.5, 10.0], "r²SCAN+rVV10": [-0.03, 0.46, 8.4, 9.2, 9.7], "optB88-vdW": [-0.03, 0.39, 9.2, 9.8, 10.2], "RPBE": [0.08, 0.49, 8.1, 8.9, 9.5], "bonds_at_the_saddle": "Si–H 2.14 Å", "log10_prefactor": 13.2}, {"step": "CH* + C* → CHC*", "rev-vdW-DF2": [0.67, 1.46, -2.6, 0.1, 2.0], "r²SCAN+rVV10": [0.9, 1.62, -4.4, -1.4, 0.7], "optB88-vdW": [0.71, 1.52, -3.3, -0.5, 1.5], "RPBE": [0.62, 1.4, -2.0, 0.6, 2.4], "bonds_at_the_saddle": "C–C 1.98 Å", "log10_prefactor": 12.9}, {"step": "CHC* + H* → C2H2*", "values": "as above"}, {"step": "C2H2* → C2H2(g)", "values": "as above"}, {"step": "2 H* → H2*", "times": "7/2", "values": "as above"}, {"step": "H2* → H2(g)", "times": "7/2", "values": "as above"}]}]}, "competing_reactions": {"fastest_steps_of_each_reactant_and_ligand": {"Ti(C6H6)2*": [{"step": "Ti(C6H6)2* → Ti(C6H6)* + C6H6*", "values": "as above"}, {"step": "Ti(C6H6)2* → Ti(C6H6)2(g)", "rev-vdW-DF2": [0.89, 0.89, 8.4, 9.8, 10.8], "r²SCAN+rVV10": [0.98, 0.98, 7.4, 9.0, 10.1], "optB88-vdW": [1.01, 1.01, 7.1, 8.7, 9.9], "RPBE": [-0.12, 0.0, 13.0, 13.1, 13.1], "log10_prefactor": 17.6}, {"step": "Ti(C6H6)2* → Ti(cyclo[CCHCHCHCHCH])(C6H6)* + H*", "rev-vdW-DF2": [-1.4, 0.46, 8.1, 8.7, 9.2], "r²SCAN+rVV10": [-1.56, 0.45, 8.1, 8.7, 9.2], "optB88-vdW": [-1.35, 0.55, 7.0, 7.8, 8.4], "RPBE": [-0.73, 1.11, 1.1, 3.0, 4.3], "bonds_at_the_saddle": "C–H 1.70 Å", "log10_prefactor": 12.7}], "SiH4*": [{"step": "SiH4* → SiH4(g)", "rev-vdW-DF2": [0.22, 0.22, 13.0, 13.1, 13.1], "r²SCAN+rVV10": [0.21, 0.21, 13.0, 13.1, 13.1], "optB88-vdW": [0.21, 0.21, 13.0, 13.1, 13.1], "RPBE": [-0.32, 0.0, 13.0, 13.1, 13.1], "log10_prefactor": 15.0}, {"step": "SiH4* → SiH3* + H*", "values": "as above"}], "C6H6*": [{"step": "C6H6* → C6H6(g)", "values": "as above"}, {"step": "C6H6* → cyclo[CCHCHCHCHCH]* + H*", "rev-vdW-DF2": [-0.36, 1.11, 1.9, 3.7, 5.0], "r²SCAN+rVV10": [-0.51, 1.12, 1.8, 3.6, 4.9], "optB88-vdW": [-0.28, 1.25, 0.4, 2.5, 3.9], "RPBE": [-0.01, 1.47, -1.9, 0.6, 2.3], "bonds_at_the_saddle": "C–H 1.54 Å", "log10_prefactor": 13.5}]}, "the_precursor_alone": {"about": "One dose and purge of the precursor on the clean face at 400 °C, in rev-vdW-DF2's simulation.", "gases_given_off_less_taken_up_per_nm2": {"Ti(C6H6)2(g)": -2.8, "C6H6(g)": 2.8, "H2(g)": 0.84}, "left_on_each_nm2": {"Si*": 3.8, "Ti(C6H6)*": 1.5, "Ti(cyclo[CCHCHCHCHCH])*": 1.2, "C*": 0.17, "CHCC*": 0.15}, "one_of_its_routes": "Ti(C6H6)2(g) → Ti(C6H6)* + C6H6(g)", "steps": [{"step": "Ti(C6H6)2(g) → Ti(C6H6)2*", "values": "as above"}, {"step": "Ti(C6H6)2* → Ti(C6H6)* + C6H6*", "values": "as above"}, {"step": "C6H6* → C6H6(g)", "values": "as above"}]}, "by_thermodynamics": {"about": "Each reactant's most favourable overall reaction by itself or with the film, whatever its rate, among the calculated solids and this network's gases, by rev-vdW-DF2's free energy at 300 °C.", "Ti(C6H6)2": {"reaction": "11/3 TiSi2(s) + Ti(C6H6)2(g) → 22/3 SiC(s) + 14/3 TiC(s) + 6 H2(g)", "electronic energy, and free energy at 200, 300 and 400 °C with each gas at 1 bar, in eV": {"rev-vdW-DF2": [-7.34, -10.82, -11.26, -11.71], "r²SCAN+rVV10": [-8.46, -11.94, -12.38, -12.83], "optB88-vdW": [-8.57, -12.06, -12.5, -12.94], "RPBE": [-3.39, -6.87, -7.31, -7.76]}, "agreement": "The functionals agree on the sign at 300 °C, where they differ by up to 5.19 eV, or 48% of its mean size."}, "SiH4": {"reaction": "SiH4(g) → Si(s) + 2 H2(g)", "electronic energy, and free energy at 200, 300 and 400 °C with each gas at 1 bar, in eV": {"rev-vdW-DF2": [-0.24, -0.74, -0.84, -0.94], "r²SCAN+rVV10": [-0.18, -0.69, -0.78, -0.88], "optB88-vdW": [-0.2, -0.7, -0.8, -0.9], "RPBE": [0.0, -0.51, -0.6, -0.7]}, "agreement": "The functionals agree on the sign at 300 °C, where they differ by up to 0.24 eV, or 32% of its mean size."}}, "decomposition_in_the_gas": {"method": "Single points in Gaussian bases in our DFT code, on PBE0-D3(BJ) structures, for the single steps that a search with the learned potential OrbMol-v2 found likeliest. Saddles have transition-state theory's rates, and bonds that break without one a ceiling, from rejoining at every collision. The rates are for 10 Pa of the vapour in 100 Pa of N2, and are forward ones alone, so less is lost where the products rejoin. Surfaces, chains and routes of several steps aren't counted, and can be far faster. Against 5 measured rates of silanes' and aluminium alkyls' eliminations at high pressure, the rates were off by a mean factor of 18.1 in ωB97M-V, 19.8 in PBE0-D3(BJ) and 86.0 in r²SCAN-D4. As free-energy barriers, in ωB97M-V, 8 differences between them of over 0.2 eV (0.68 on average) were 29% off, and 100% had the right sign. So ωB97M-V missed our pass mark (tenfold, with differences under 50% off and 85% right in sign). No transition metal's rate was checked, nor the slowing at low pressure. These rates aren't in the simulation.", "Ti(C6H6)2": {"fastest_at_400_°C": "Ti(C6H6)2 → Ti(C6H6) + C6H6", "doubts": ["Some of these results are doubtful; see the notes after them."], "log10 of a ceiling on the calculated channels' forward rate per second at 200, 300 and 400 °C": {"ωB97M-V": [-10.7, -5.3, -1.5], "PBE0-D3(BJ)": [-13.1, -7.3, -3.2], "r²SCAN-D4": [-14.2, -8.2, -4.0], "ωB97M(2)": [-18.5, -11.7, -7.0], "CCSD(T)": [-18.9, -12.1, -7.3]}, "notes_on_the_results": {"doubts": ["The fastest channel, Ti(C6H6)2 → Ti(C6H6) + C6H6, needs a change of spin, so its real rate may be lower by many powers of ten.", "ωB97M-V's energy of Ti(C6H6)2 → Ti(C6H6) + C6H6 is 75 kJ/mol below CCSD(T)'s 360 (both electronic), so the main value is unsure.", "The energy of Ti(C6H6)2 → Ti(C6H6) + C6H6 by ωB97M(2) lies 39 kJ/mol outside the other functionals' 286 to 318 (all electronic). Either side may be wrong."]}}, "SiH4": {"fastest_at_400_°C": "SiH4 → SiH2 + H2", "doubts": ["This molecule is one of the check's. At 837 °C and high pressure, ωB97M-V's rate for single molecules is 7.4 times too slow."], "log10 of the calculated channels' forward rate per second at 200, 300 and 400 °C": {"ωB97M-V": [-13.9, -9.4, -6.3], "PBE0-D3(BJ)": [-14.8, -10.2, -6.9], "r²SCAN-D4": [-15.2, -10.5, -7.2], "ωB97M(2)": [-14.9, -10.2, -7.0], "CCSD(T)": [-14.4, -9.8, -6.7]}}}}, "simulated_growth": {"about": "Simulated every 25 °C. Growth is the metal's atoms a nm² in the last cycle, and counts from 0.15. It's unlimited, as in chemical vapour deposition, if it's over 30 or if a dose of the precursor by itself still deposits over a quarter as much after 200 to 1,900 s of it, on the shared steps, which lack any traps or routes that this cycle's add. That deposit may then still be changing, by tenfold or more. What one reactant deposits otherwise is named at about that share, and etching is a net loss of the metal. Such rates assume an endless supply of gas. Self-limited growth needn't be saturated, since the cycle may clear the residues that stop a reactant by itself. A window is where growth is self-limited, the metal's share of the deposit is within 9 at.% of the film's, the precursor doesn't go on depositing with its residues, and no foreign solid is named. One is named only if it's favoured at the end of every dose (in unlimited growth, of the precursor's), among the elements and the incomplete set of compounds, nearly all binary, that were calculated. The face also has to hold over one atom a nm² of each of its foreign elements, even if only in whole ligands, so a solid may be favoured within a window too. Of several, the one that gains most for each of its atoms is named, though another may be more stable. All four functionals put every checked deposition from a halide, a carbonyl or RuO4 too far uphill, by about half of its enthalpy's mean size, so a lack of growth, or etching, may be false even where they agree.", "doubt": "Any metal from the precursor by itself grows at this compound face's rates, though it would soon cover the face, so such growth may be false. The precursor's carbon has no sink in the model's main runs, so any that stays shuts the face, and limits the growth by assumption. A lack of deposition by the precursor alone, or a window's upper end, is therefore no sign that it's stable. In the other limit, if its carbon can also become graphite with no barrier, which may be too easy, the precursor alone first goes on depositing at 400 °C in rev-vdW-DF2. Only bare C atoms and chains become graphite, so any other fragments can jam the face, and delay that by over 100 K. ", "rev-vdW-DF2": {"outcomes": {"50 to 475 °C": "no growth of TiSi2, with solid SiC favoured", "500 to 525 °C": "no growth of TiSi2, with solid C favoured", "550 to 600 °C": "self-limited growth, with solid C favoured", "625 to 650 °C": "self-limited growth, with solid C favoured; the precursor by itself deposits more if its residues can form TiC"}, "°C": [100, 150, 200, 250, 300, 350, 400], "Ti in a cycle": [0, 0, 0, 0, 0, 0.0097, 0], "Si in a cycle": [0, 0, 0, 0, 0, 0.019, 0], "Ti from the precursor alone, with no sink for its carbon": [0, 0, 0, 0, 0, 0.013, 0.015], "Ti from the precursor alone, if its residues can form solids, and its carbon graphite, with no barrier": [0, 0, 0, 0, 0, 0.014, 0.26], "still_changing_in_the_last_cycle": "350 °C", "C left in broken ligands by its first dose": [0.045, 0.071, 0.1, 0.14, 0.22, 1.0, 7.7], "at_400_°C_where_the_cycles_give_no_growth": {"left_on_each_nm2": {"Si*": 15, "CHCC*": 4.9, "C2*": 0.41, "CCHCHC*": 0.098}, "most_limiting_step": "C2H2* → C2H2(g), in the dose and purge of SiH4. Its barrier on the bare face is 2.42 eV. Made ten times faster both ways, it raises the growth a few cycles later from 0.00064 to 0.0032, the most of 15 tried that pile up no residue. Over the last 20 of 200 more cycles the mean growth is 0.011 with that haste, and 0.00055 without."}}, "r²SCAN+rVV10": {"outcomes": {"50 to 75 °C": "no growth of TiSi2", "100 to 575 °C": "no growth of TiSi2, with solid SiC favoured", "600 to 650 °C": "self-limited growth, with solid C favoured"}, "°C": [100, 150, 200, 250, 300, 350, 400], "Ti in a cycle": [0, 0, 0, 0, 0, 0.0067, 0], "Si in a cycle": [0, 0, 0, 0, 0, 0.013, 0], "Ti from the precursor alone, with no sink for its carbon": [0, 0, 0, 0, 0, 0, 0.022], "Ti from the precursor alone, if its residues can form solids, and its carbon graphite, with no barrier": [0, 0, 0, 0, 0, 0, 0.046], "still_changing_in_the_last_cycle": "375 to 400 °C", "C left in broken ligands by its first dose": [0, 0.0061, 0.01, 0.028, 0.048, 0.18, 1.8], "at_400_°C_where_the_cycles_give_no_growth": {"left_on_each_nm2": {"Si*": 15, "CHCC*": 4.1, "CCHCHC*": 0.95, "C2*": 0.29}, "most_limiting_step": "None was confirmed. Making SiH4* → SiH3* + H* ten times faster both ways raises the growth a few cycles later from 0.00061 to 0.001, the most of 15 tried that pile up no residue, but that gain fades. Over the last 20 of 200 more cycles the mean growth is 0.00011 with that haste, and 0.0001 without. No other step was followed so long."}}, "optB88-vdW": {"outcomes": {"50 °C": "no growth of TiSi2", "75 to 425 °C": "no growth of TiSi2, with solid SiC favoured", "450 to 500 °C": "no growth of TiSi2, with solid C favoured", "525 to 650 °C": "self-limited growth, with solid C favoured; the precursor by itself deposits more if its residues can form TiC"}, "°C": [100, 150, 200, 250, 300, 350, 400], "Ti in a cycle": [0, 0, 0, 0, 0.0069, 0.022, 0.013], "Si in a cycle": [0, 0, 0, 0, 0.014, 0.044, 0.026], "Ti from the precursor alone, with no sink for its carbon": [0, 0, 0, 0, 0, 0.021, 0], "Ti from the precursor alone, if its residues can form solids, and its carbon graphite, with no barrier": [0, 0, 0, 0, 0, 0.066, 0.96], "still_changing_in_the_last_cycle": "325 to 400 °C", "earlier_cycles_that_did_grow_where_the_last_doesn't,_if_ten_or_more": {"375 °C": 10}, "C left in broken ligands by its first dose": [0, 0, 0, 0.015, 0.031, 0.2, 2.0], "at_400_°C_where_the_cycles_give_no_growth": {"left_on_each_nm2": {"Si*": 15, "CHCC*": 5.0, "C2*": 0.16, "CCHCHC*": 0.071}, "most_limiting_step": "C2H2* → C2H2(g), in the dose and purge of SiH4. Its barrier on the bare face is 2.34 eV. Made ten times faster both ways, it raises the growth a few cycles later from 0.013 to 0.057, the most of 15 tried that pile up no residue. Over the last 20 of 200 more cycles the mean growth is 0.067 with that haste, and 0.013 without."}}, "RPBE": {"outcomes": {"50 to 650 °C": "no growth of TiSi2"}, "°C": [100, 150, 200, 250, 300, 350, 400], "Ti in a cycle": [0, 0, 0, 0, 0, 0, 0], "Si in a cycle": [0, 0, 0, 0, 0.017, 0, 0], "Ti from the precursor alone, with no sink for its carbon": [0, 0, 0, 0, 0, 0, 0], "Ti from the precursor alone, if its residues can form solids, and its carbon graphite, with no barrier": [0, 0, 0, 0, 0, 0, 0], "C left in broken ligands by its first dose": [0, 0, 0, 0, 0, 0, 0], "at_400_°C_where_the_cycles_give_no_growth": {"left_on_each_nm2": {"Si*": 9.8}, "most_limiting_step": "Ti(C6H6)2* → Ti(C6H6)* + C6H6*, in the dose and purge of Ti(C6H6)2. Its barrier on the bare face is 0.31 eV. Made ten times faster both ways, it raises the growth a few cycles later from 0.00097 to 0.0096, the most of 8 tried that pile up no residue. Over the last 20 of 200 more cycles the mean growth is 0.0096 with that haste, and 0.00097 without."}}, "rev-vdW-DF2, if every adsorbate crowds every other": {"50 to 75 °C": "no growth of TiSi2, with solid SiC favoured", "100 to 250 °C": "no growth of TiSi2, with solid C favoured", "275 °C": "no growth of TiSi2, with solid SiC favoured", "300 to 350 °C": "no growth of TiSi2, with solid C favoured", "375 °C": "no growth of TiSi2, with solid SiC favoured", "400 to 525 °C": "no growth of TiSi2", "550 °C": "no growth of TiSi2; the precursor by itself deposits more if its residues can form TiC", "575 to 650 °C": "no growth of TiSi2"}}, "one_simulated_cycle": {"about": "Cycle 18 of rev-vdW-DF2's simulation at 550 °C, on each nm². Only the largest amounts are given.", "doses": [{"dose": "Ti(C6H6)2", "gases_given_off_less_taken_up": {"C2H2(g)": 0.17, "C6H6(g)": 0.16, "Ti(C6H6)2(g)": -0.15, "H2(g)": 0.12}, "left_after_its_purge": {"Si*": 15, "CHCC*": 3.4, "C2*": 2.4, "C*": 0.18}, "change_in_solids": {"TiSi2(s)": 0.15}}, {"dose": "SiH4", "gases_given_off_less_taken_up": {"H2(g)": 0.49, "SiH4(g)": -0.3, "C2H2(g)": 0.26}, "left_after_its_purge": {"Si*": 15, "CHCC*": 3.2, "C2*": 2.5, "C*": 0.28}, "change_in_solids": {}}]}, "simulated_window_up_to_400_°C": {"rev-vdW-DF2": "none", "r²SCAN+rVV10": "none", "optB88-vdW": "none", "RPBE": "none", "agreement": "No functional has one.", "rev-vdW-DF2, if every adsorbate crowds every other": "none"}}